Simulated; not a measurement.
{"formula": "Cs5Rb2OCl", "space_group": "Cmc2_1", "property": "orbital make-up of the electronic states", "method": {"name": "r²SCAN+rVV10, with Löwdin's projections of the states", "program": "our DFT code", "known_error": "In our tests on 61 crystals, our DFT code and VASP agreed within 0.05 eV on a centre and 1 point on a share nine times in ten, but another choice of orbitals often changes a share by 10 to 60% of itself, and typically moves a centre by 0.1 eV, or by 0.3 for an early metal's d and 0.7 for a metal's p."}, "notes": ["Our DFT code projects the states on free atoms' orbitals, made orthogonal by Löwdin's method, and our own script averages over energy, so counts and shares are approximate.", "A shell's centre is the mean energy of the middle 80% of its filled states, over all its element's atoms, and its marks are the means around their 10% and 90% points. Its count includes its share of the bonds, so a formally empty shell has one too.", "What a shell has below the lowest energy that is counted, as in the 2s bands of N, O and F, is left out, so its count can be short.", "Energies are from the Fermi level, and states are counted down to −12 eV, or −17 for Cs 5p and Rb 4p. A shell may have gaps between its marks, so its centre is a mean and needn't be a level. Weight in a distant band can pull a mark far out, and the centre too.", "Densities of states are of both spins, and are converged to about 5%, except beside narrow peaks and in dips. Those at the Fermi level are averaged over about 0.1 eV, so beside a steep edge they take in its tail.", "The empty d shells of Cs and Rb aren't projected on, though those of Ca, Sr and Ba are. So the other atoms' figures take in part of that weight, and can read up to about a fifth higher than they would beside one of those three.", "These states are calculated without spin–orbit coupling, which would split Cs 5p and Rb 4p."], "caution": "Some of these results are doubtful; see the notes after them.", "structure": {"cell": {"a": 4.907, "b": 19.165, "c": 26.716}, "sites": [["Cs", "4a", 0, -0.0003, 0], ["Cs", "4a", 0, 0.3031, 0.1057], ["Cs", "4a", 0, 0.3474, 0.4623], ["Cs", "4a", 0, 0.3692, 0.9338], ["Cs", "4a", 0, 0.4706, 0.3432], ["Rb", "4a", 0, 0.0476, 0.1828], ["Rb", "4a", 0, 0.251, 0.774], ["O", "4a", 0, 0.4881, 0.443], ["Cl", "4a", 0, 0.1794, 0.5184]], "relaxed_in": "r²SCAN+rVV10", "starting_structure": "a calculated one from the Alexandria database"}, "values": {"filled_shells": {"Cs 5p": {"electrons_per_atom": 5.9, "centre_eV": -10.61, "lower_mark_eV": -11.1, "upper_mark_eV": -10.0}, "Rb 4p": {"electrons_per_atom": 6.0, "centre_eV": -13.69, "lower_mark_eV": -13.8, "upper_mark_eV": -13.6}, "O 2p": {"electrons_per_atom": 5.4, "centre_eV": -1.84, "lower_mark_eV": -2.3, "upper_mark_eV": -1.7}, "Cl 3p": {"electrons_per_atom": 5.8, "centre_eV": -5.13, "lower_mark_eV": -5.2, "upper_mark_eV": -5.1}}, "states_at_the_fermi_level_per_eV_per_atom": 0.53, "mean_states_per_eV_per_atom_in_ranges_from_the_fermi_level": {"−1.5 to 0 eV": 0.29, "−0.3 to 0 eV": 0.46, "0 to 0.3 eV": 0.58, "0 to 1.5 eV": 0.84}, "shares_at_the_fermi_level_percent": {"O 2p": 1, "Cl 3p": 1, "the rest": 99}, "states_at_the_fermi_level_per_eV_per_atom_of_its_element": {"O 2p": 0.039, "Cl 3p": 0.025}}, "ground_state": {"method": "r²SCAN+rVV10", "program": "our DFT code", "energy_above_hull_meV_per_atom": 67, "magnetic_order": "none"}, "notes_on_the_results": {"notes": ["Within 1.5 eV of the Fermi level the density of states, per eV and atom and averaged over about 0.1 eV, is highest (1.22) at +1.25 eV. Within 1.5 eV of the Fermi level it is lowest (0.16) at −1.00 eV.", "The rest of the states lies in shells that aren't named, such as most elements' outer s, or in no orbital, as between the atoms. At the Fermi level it is so large that the named shells are a poor description. Most metals' empty p shells aren't projected on, so their neighbours' counts and shares take in part of that weight."]}, "run_times": {"this_property": ["Our DFT code, r²SCAN+rVV10 single point with density of states (18 atoms, 192 k-points, 588-point k-mesh for the density of states): 13 min on 16 vCPUs (Intel Xeon)."]}}